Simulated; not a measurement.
{"formula": "C16H15NOS", "space_group": "Cc", "property": "refractive index and optical absorption", "method": {"name": "r²SCAN+rVV10 by independent particles, moved to HSE06's gap, without excitons, local fields, phonons or spin–orbit coupling", "program": "dft", "known_error": "In our tests on three crystals of molecules or rare-gas atoms the refractive index was 6 to 9% too high, partly because their relaxed cells are denser than the measured ones."}, "notes": ["Local fields, which are strong in a molecule or a molecular ion, would lower the index most along its bonds, and can halve the birefringence, though they hardly changed a carbonate's.", "The onsets rest on HSE06's gap, which is too narrow in such crystals, and leave out excitons, which lower a real edge and so take back much of that error, or reverse it. In our two tests, that gap lay 0.3 and 0.4 eV above the measured edge of absorption.", "The remaining notes are on the crystal's structure and ground state.", "In a crystal of molecules, the gap in r²SCAN+rVV10 was typically 35 to 45% narrower than by G₀W₀ in our tests."], "structure": {"cell": {"a": 11.72, "b": 13.995, "c": 7.632, "beta": 89.88}, "sites": [["C", "4a", 0, 0.0462, 0], ["C", "4a", 0.0369, 0.177, 0.7996], ["C", "4a", 0.0392, 0.3203, 0.4423], ["C", "4a", 0.0508, 0.2263, 0.3438], ["C", "4a", 0.0745, 0.4094, 0.7114], ["C", "4a", 0.0759, 0.1061, 0.9134], ["C", "4a", 0.1252, 0.2399, 0.7055], ["C", "4a", 0.1252, 0.3796, 0.8867], ["C", "4a", 0.1525, 0.173, 0.4081], ["C", "4a", 0.1906, 0.1796, 0.577], ["C", "4a", 0.2, 0.2943, 0.8379], ["C", "4a", 0.2891, 0.1236, 0.6095], ["C", "4a", 0.3239, 0.0746, 0.4638], ["C", "4a", 0.3435, 0.3752, 0.3562], ["C", "4a", 0.3833, 0.4445, 0.4714], ["C", "4a", 0.42, 0.3143, 0.2715], ["H", "4a", 0.032, -0.0077, 0.0895], ["H", "4a", 0.0541, 0.2424, 0.2041], ["H", "4a", 0.0578, 0.3586, 0.9782], ["H", "4a", 0.1291, 0.4606, 0.6428], ["H", "4a", 0.1666, 0.0965, 0.9334], ["H", "4a", 0.1732, 0.4377, 0.9461], ["H", "4a", 0.2247, 0.2499, 0.9491], ["H", "4a", 0.2774, 0.3183, 0.7703], ["H", "4a", 0.2527, 0.3678, 0.3325], ["H", "4a", 0.3348, 0.12, 0.7325], ["H", "4a", 0.3245, 0.4913, 0.54], ["H", "4a", 0.3942, 0.025, 0.4511], ["H", "4a", 0.3879, 0.2589, 0.1855], ["H", "4a", 0.4725, 0.3156, 0.8649], ["H", "4a", 0.4901, 0.0587, 0.2207], ["O", "4a", 0.0036, 0.3934, 0.3702], ["N", "4a", 0.0711, 0.32, 0.6113], ["S", "4a", 0.2371, 0.0976, 0.2877]], "relaxed_in": "r²SCAN+rVV10", "starting_structure": "a measured one from the Crystallography Open Database"}, "values": {"refractive_index_at_long_wavelengths": 1.78, "electronic_permittivity": 3.17, "refractive_index_at_589_nm": 1.82, "refractive_index_at_589_nm_by_polarisation": {"along b": 1.77, "at 38° from a": 1.81, "at 38° from c": 1.88}, "birefringence_at_long_wavelengths": 0.098, "birefringence_at_589_nm": 0.111, "abbe_number": 27, "onset_of_direct_absorption_at_1_per_μm_eV": 4.69, "onset_above_band_gap_eV": 0.07, "onset_of_direct_absorption_at_10_per_μm_eV": 4.88, "direct_absorption_at_589_nm_per_μm": 0, "efficiency_of_an_ideal_solar_cell_0.5_μm_thick_by_direct_absorption_percent": 0.0}, "ground_state": {"method": "r²SCAN+rVV10", "program": "dft", "energy_above_hull_meV_per_atom": 166, "magnetic_order": "none"}, "notes_on_the_results": {"notes": ["Every transition is moved up by 0.82 eV, which makes the least direct gap 4.65 eV, as in HSE06. The band gap in HSE06 is 4.62 eV, and without phonons nothing is absorbed between the two.", "The transition across r²SCAN+rVV10's least direct gap, at Γ, is forbidden or nearly so: its Kane energy 2|p|²/m is under 0.01 eV. The first transition at that point whose mean Kane energy is 1 eV or more lies 0.84 eV higher.", "Some polarisation reaches 1 per μm at 4.66 eV, and at 4.75 eV all of them do, a spread of 0.09 eV. The first polarisation lies along b and the last nearly perpendicular to the ab plane, 90° apart.", "Up to 12 eV, the mean ε₂, smoothed by 0.1 eV, has a peak of 4.3 at 6.2 eV.", "The remaining notes are on the crystal's structure and ground state.", "Its volume ends 6% smaller than in the measured structure from which it began. The calculation leaves out thermal and zero-point expansion."]}, "run_times": {"this_property": ["HSE06 single point with band energies (68 atoms, 8 k-points, bands at 3 k-points): 62 s on 16 vCPUs (Intel Xeon).", "r²SCAN+rVV10 single point with independent-particle optics (68 atoms, 30 k-points, 15-point k-mesh for the optics, 253 bands, k·p interpolation between the k-points): 89 s on 16 vCPUs (Intel Xeon).", "r²SCAN+rVV10 single point with independent-particle optics (68 atoms, 30 k-points, 1 k-point for the optics, 100 empty bands): 83 s on 16 vCPUs (Intel Xeon).", "Together these used 62 vCPU-minutes."]}}